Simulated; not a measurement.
{"formula": "YGaS3", "space_group": "Ama2", "property": "large polarons", "method": {"name": "r²SCAN+rVV10, by Fröhlich's model and Feynman's solution of it, from the band masses, the Born charges and the vibrations at Γ, with the response to a field in r²SCAN", "program": "dft", "known_error": "In our tests on six simple semiconductors and halides, the electrons' coupling lay within 20% of the value that follows from measurements in five (listed by Devreese, arXiv:cond-mat/0004497) and was half of it in CuCl (whose measured phonon we took from memory), and holes, edges of d or f bands and compounds of Pb, Bi or Po weren't tested."}, "notes": ["Masses are in electron masses, at the polar phonons' energy from each band edge, and α is the Fröhlich coupling. The model leaves out short-range forces, which can trap a carrier whatever its α.", "The remaining notes are on the crystal's structure and ground state.", "The gap in r²SCAN+rVV10 is typically 20 to 30% too narrow, by our tests."], "caution": "Some of these results are doubtful; see the notes after them.", "structure": {"cell": {"a": 3.861, "b": 20.722, "c": 6.328}, "sites": [["Y", "4b", 0.25, 0.1698, 0], ["Ga", "4b", 0.25, 0.3834, 0.0646], ["S", "4b", 0.25, 0.0713, 0.7063], ["S", "4b", 0.25, 0.2822, 0.2301], ["S", "4b", 0.25, 0.39, 0.7133]], "relaxed_in": "r²SCAN+rVV10", "starting_structure": "a calculated one from the Alexandria database"}, "values": {"electron_frohlich_coupling": 1.53, "electron_polaron_binding_meV": 62, "electron_polaron_mass_m_e": 0.98, "hole_frohlich_coupling": 2.14, "hole_polaron_binding_meV": 90, "hole_polaron_mass_m_e": 2.4, "mean_longitudinal_polar_phonon_meV": 40}, "ground_state": {"method": "r²SCAN+rVV10", "program": "dft", "energy_above_hull_meV_per_atom": 63, "magnetic_order": "none"}, "notes_on_the_results": {"notes": ["ε∞ is 5.02 and ε₀ is 9.30, and 1/ε∞ − 1/ε₀, as a mean over directions, is 0.0893. The longitudinal polar modes that screen most lie between 31 and 52 meV.", "Electrons, at Γ: the conductivity mass is 0.62, and α uses ⟨√m⟩² = 0.90. Summed over the polar modes, α is 1.53, and with a mean phonon of 40 meV the length √(ħ/2mω) is 10.3 Å. The polaron is bound by 62.4 meV, and its mass is 0.98. With the band's anisotropy, the coupling is taken to add to the polaron's mass as α = 2.31 would in a round band. By direction and band, the masses run from about 0.26 to 8.9 or more, so one mass stands for them only roughly.", "Holes, at Γ: the conductivity mass is 1.2, and α uses ⟨√m⟩² = 1.6. Summed over the polar modes, α is 2.14, and with a mean phonon of 41 meV the length √(ħ/2mω) is 7.5 Å. The polaron is bound by 89.8 meV, and its mass is 2.4. With the band's anisotropy, the coupling is taken to add to the polaron's mass as α = 3.22 would in a round band. By direction and band, the masses run from about 0.41 to 4.7 or more, so one mass stands for them only roughly.", "In this method a strain lowers the structure's energy, so it is mechanically unstable, and these values are for it undistorted."]}, "run_times": {"this_property": ["r²SCAN+rVV10 finite-difference Γ-point phonons with their ground state (10 atoms, 60 k-points): 54 s on 16 vCPUs (AMD EPYC).", "r²SCAN DFPT permittivity and Born charges with their ground state (10 atoms, 60 k-points, further k-points of its own for the field's response): 20 s on 16 vCPUs (AMD EPYC).", "r²SCAN+rVV10 single point with band energies (10 atoms, 36 k-points, bands at 56 k-points): 8 s on 16 vCPUs (AMD EPYC).", "Together these used 22 vCPU-minutes."]}}